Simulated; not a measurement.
{"formula": "BS2", "space_group": "P2_1/c", "property": "point defect", "of": {"defect": "interstitial H"}, "method": {"name": "HSE06 supercell at one k-point, with the atoms held where r²SCAN+rVV10 left them after a search in PBEsol, and corrected for its size", "program": "VASP 6.6.1, with our DFT code for the band gap and the permittivities, and pydefect 0.10.1 for the correction", "known_error": "Hydrogen's levels were 0.09 eV from measured ones on average in eight semiconductors, though in wide gaps it came out deep where a shallow state is also seen."}, "notes": ["Charges from +1 to −1 were calculated, in a supercell of 72 atoms whose images lie 10.5 Å apart. There, at one mean-value k-point, away from Γ, VASP relaxed eleven defect structures with PBEsol, and then, with r²SCAN+rVV10, the best at each charge that the defect held. A relaxation stops, often at its first step in the second functional, once it is predicted to gain under 4 meV more in the first or 8 meV in the second, and that gain is counted. One that runs out of steps may have up to 50 meV left. The size correction (after Kumagai and Oba) uses a static permittivity of 2.9 to 6.7 by axis.", "Only its likeliest places were calculated, so a lower one may have been missed. Only the nearest neighbours are listed, so longer bonds may be left out.", "The remaining notes are on the crystal's structure and ground state.", "The gap in r²SCAN+rVV10 is typically 20 to 30% too narrow, by our tests."], "caution": "Some of these results are doubtful; see the notes after them.", "values": {"host_band_gap_eV": 3.27, "stable_charges": [1, -1], "transition_levels": [{"charges": "+1/-1", "above_valence_band_eV": 1.31, "below_conduction_band_eV": 1.96}]}, "structure": {"cell": {"a": 6.806, "b": 10.544, "c": 7.683, "beta": 117.68}, "sites": [["B", "4e", 0.02, 0.1344, 0.2516], ["B", "4e", 0.1728, 0.6334, 0.7655], ["S", "4e", 0.0832, 0.1977, 0.759], ["S", "4e", 0.2451, 0.5857, 0.2753], ["S", "4e", 0.245, 0.0329, 0.2728], ["S", "4e", 0.3886, 0.7393, 0.7845]], "relaxed_in": "r²SCAN+rVV10", "starting_structure": "a calculated one from the Materials Cloud three-dimensional crystals database, as copied in the data set Massive Atomic Diversity"}, "ground_state": {"method": "r²SCAN+rVV10", "program": "our DFT code", "energy_above_hull_meV_per_atom": 0, "magnetic_order": "none"}, "notes_on_the_results": {"notes": ["VASP then ran HSE06 on three of the defect's structures and on the perfect cell, with the atoms held. Those are the states that were stable in r²SCAN or might become so, and the hybrid hasn't tested any other charge. The valence-band top is the perfect cell's highest level, moved by r²SCAN's step from its k-point to the true top, and the gap of 3.3 eV is HSE06's by our DFT code.", "As the Fermi level rises through the gap, the defect's charge goes from +1 to −1. (+1/−1) lies 1.31 eV above the valence-band top and 1.96 eV below the conduction-band bottom. It takes more than one electron at once (negative U), and there the charge 0 lies 0.12 eV higher.", "Counting from the valence-band top, the study from r²SCAN+rVV10's energies, in the same gap, has (+1/0) at 1.26 eV; (0/−1) at 1.31 eV.", "At a charge of +1, it has 1 S at 1.36 Å. At a charge of −1, it has 2 B at 1.37 Å.", "HSE06 often makes so wide a gap too narrow, by a few tenths of an eV or, in the widest, by over 2 eV, so levels may lie further from one edge or both than is given, and one just inside the true gap may be missed."]}, "run_times": {"this_property": ["Our DFT code, r²SCAN single point (24 atoms, 24 k-points): 14 s on 4 vCPUs (AMD EPYC).", "Our DFT code, r²SCAN single point (24 atoms, 90 k-points): 12 s on 16 vCPUs (AMD EPYC).", "Our DFT code, r²SCAN single point with band energies, 3 runs (24 atoms, 24 k-points): from 9 s (bands at 43 k-points) to 16 s (bands at 73 k-points) on 16 vCPUs (AMD EPYC), summing to 35 s.", "Our DFT code, HSE06 single point with band energies (24 atoms, 24 k-points, bands at 3 k-points): 82 s on 32 vCPUs (AMD EPYC).", "Our DFT code, r²SCAN single point with band energies (24 atoms, 48 k-points, bands at 4 k-points): 9 s on 16 vCPUs (AMD EPYC).", "Our DFT code, r²SCAN DFPT Γ-point phonons, permittivity and Born charges with their ground state (24 atoms, 32 k-points, further k-points of its own for the field's response): 64 s on 16 vCPUs (AMD EPYC).", "pydefect, finite-size charge corrections, 13 runs: 2 to 5 s each on 4 vCPUs (AMD EPYC), summing to 34 s.", "Its runs, timed or not, include those on the perfect crystal, and the semilocal search for the defect's structures."]}}